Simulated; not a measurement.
{"formula": "Y5Ni2Au2", "space_group": "Cmce", "property": "optical response and colour of a metal", "method": {"name": "r²SCAN", "program": "dft", "known_error": "In our tests on 21 metals, its reflectance near 633 nm missed the measured one by 4 percentage points in the median, but by 19 to 28 in copper, TiN and AuAl₂, and in an earlier test by 38 in VN."}, "notes": ["The spectrum is that of independent particles, without local fields or spin–orbit coupling. The free electrons' damping isn't calculated, but taken as 0.1 eV. The transitions between bands are smeared by 0.1 eV, and their lifetimes, which would smooth peaks and dips, are left out.", "A reflectance is a flat surface's at normal incidence, and the colour is that of its mirror reflection in daylight. They and ε are means over polarisations. The film is free-standing and has that mean ε, and the sunlight is AM1.5G. The sphere is far smaller than the wavelength, and a value for a range is a mean over photon energy.", "r²SCAN puts the filled d bands of Au too high, so any transitions from them begin too low, in a true metal by some tenths of an eV.", "The lowest plasmon is taken as the first energy at which ε₁ rises through zero with an ε₂ under 2, or under 5 if that zero is sharp. The strongest peak of energy loss can lie far higher. Over 8 eV ε₁ often grazes zero, so the plasmon can be many eV wide, and another zero could have counted. Its energy hasn't been tested against measurement."], "values": {"unscreened_plasma_energy_of_free_electrons_eV": 2.1, "least_unscreened_plasma_energy_over_polarisations_eV": 1.7, "polarisation_of_plasmon_and_onset": "along c", "lowest_plasmon_eV": 12.23, "interband_onset_eV": null, "reflectance_percent": {"450 nm": 50, "550 nm": 53, "633 nm": 52, "650 nm": 53}, "permittivity_at_633_nm": {"ε1": -1.8, "ε2": 16}, "interband_ε2": {"0.5 eV": 89, "0.75 eV": 54, "1 eV": 36, "1.25 eV": 26, "1.5 eV": 21, "2 eV": 16, "3 eV": 11, "5 eV": 4.8}, "plasmonic_quality_−ε1/ε2_at_633_nm": 0.11, "colour_CIELAB": {"L*": 78, "a*": -1, "b*": 2, "C*": 2}, "sunlight_absorbed_by_an_opaque_piece_percent": 42, "daylight_through_a_10_nm_film_percent": 28, "width_of_hyperbolic_range_eV": 0.0, "absorption_of_a_small_sphere_in_water_um2_per_um3": {"400 to 700 nm": 19, "700 to 1350 nm": 6.3}, "mean_interband_ε2_from_800_to_2500_nm": 42}, "structure": {"cell": {"a": 15.656, "b": 7.249, "c": 7.371}, "sites": [["Y", "4a", 0, 0, 0], ["Y", "16g", 0.1333, 0.1765, 0.3238], ["Ni", "8f", 0, 0.1107, 0.612], ["Au", "8d", 0.2099, 0, 0]], "relaxed_in": "r²SCAN", "starting_structure": "a calculated one from the Alexandria database"}, "ground_state": {"method": "r²SCAN", "program": "dft", "energy_above_hull_meV_per_atom": 58, "magnetic_order": "none"}, "notes_on_the_results": {"notes": ["The free electrons' plasma energy is 2.10 eV (2.2 along a, 1.7 along b and 2.3 along c). The plasmon is given for light polarised along c, where the crystal conducts best. That polarisation's ε₁ first rises through zero at 0.43 eV, but with an ε₂ of 99 that is too damped to count as a plasmon. The lowest zero that is sharp, or has little loss, is the plasmon at 12.23 eV.", "Up to 8 eV, the mean ε₂ of the transitions between bands has a local peak of 6.0 at 5.9 eV. For light polarised along c, the ε₂ of the transitions between bands is already over 1 at 0.3 eV, the lowest energy that is looked at, so no onset is given. A clear window, in which it stays under 1 just above the plasmon, is looked for only where the plasmon lies under 5 eV.", "At 633 nm, by axis, ε is 0.94 + 12i along a, −2.0 + 20i along b and −4.5 + 17i along c. Depending on the polarisation, it reflects 44% along a, 55% along b and 57% along c, a contrast of 13 points.", "The absorption of a small sphere of it in water has no strong, clear peak between 0.5 and 5 eV, but rises to 70 μm² per μm³ by 5 eV. The sphere's plasmon needs ε₁ near −3.5 and a small ε₂.", "From 1.85 eV to 3.04 eV, ε₁ is negative for one polarisation and positive for another, and that is the widest of several such stretches. But to count as hyperbolic it has to be larger in size than ε₂ in both, and no such range is 0.05 eV wide. Within that stretch it comes nearest at 2.44 eV, where ε is 2.4 + 12i along a, −5.8 + 14i along b and −5.4 + 13i along c."]}, "run_times": {"this_property": ["r²SCAN single point with independent-particle optics (18 atoms, 144 k-points, 36-point k-mesh for the optics, 317 bands, k·p interpolation between the k-points): 37 s on 16 vCPUs (AMD EPYC)."]}}